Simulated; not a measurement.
{"formula": "Hf3Ni2RhGa3", "space_group": "P-62m", "property": "plasma frequency and Fermi velocity", "method": {"name": "r²SCAN", "program": "The DFT code and BoltzTraP2 26.3.1", "known_error": "In our tests on 28 metals, its plasma frequencies missed the measured ones by 13% in the median and were mostly too high, most of all in the magnets Fe and FeSn, at 1.7 and 2.6 times the measured."}, "notes": ["BoltzTraP2 interpolated the bands from 154 irreducible k-points. The sums over the Fermi surface are at 300 K, without spin–orbit coupling. The plasma frequency is Drude's, unscreened. All electrons are taken to have one mean free path λ, which isn't calculated. Correlations that make electrons heavier are left out."], "caution": "Some of these results are doubtful; see the notes after them.", "structure": {"cell": {"a": 6.972, "c": 3.352}, "sites": [["Hf", "3f", 0.399, 0, 0], ["Ni", "2d", "1/3", "2/3", 0.5], ["Rh", "1a", 0, 0, 0], ["Ga", "3g", 0.7236, 0, 0.5]], "relaxed_in": "r²SCAN", "starting_structure": "a calculated one from the Open Quantum Materials Database"}, "values": {"plasma_frequency_eV": 2.89, "rms_fermi_velocity_1e5_m_per_s": 3.7, "resistivity_times_mean_free_path_1e-16_ohm_m2": 22.9, "lowest_plasma_frequency_eV": 1.18, "highest_plasma_frequency_eV": 4.72, "resistivity_times_mean_free_path_along_best_axis_1e-16_ohm_m2": 8.84, "resistivity_times_mean_free_path_along_worst_axis_1e-16_ohm_m2": 111}, "ground_state": {"method": "r²SCAN", "program": "dft", "energy_above_hull_meV_per_atom": 22, "magnetic_order": "none"}, "notes_on_the_results": {"notes": ["The plasma frequency is 1.18 eV in the ab plane and 4.72 along c, with a root mean square of 2.89. On their own k-mesh, these sums have 0.37 states per eV and atom at the Fermi level.", "The resistivity times λ is 111 × 10⁻¹⁶ Ω m² in the ab plane and 8.84 along c, with a harmonic mean of 22.9.", "Its free electrons move almost only along one direction. Such a metal often opens a gap by a Peierls distortion, which needs a larger cell or less symmetry than the relaxation allows."]}, "run_times": {"this_property": ["r²SCAN single point with band energies (9 atoms, 432 k-points, bands at 64 k-points): 32 s on 4 vCPUs (AMD EPYC).", "r²SCAN single point with band energies, 2 runs (9 atoms, 432 k-points): 16 s (bands at 154 k-points) and 32 s (bands at 320 k-points) on 16 vCPUs (AMD EPYC).", "BoltzTraP2, band interpolation and Boltzmann transport, 2 runs (9 atoms, 5 bands): 4 s (64 irreducible k-points) and 5 s (154 irreducible k-points) on 4 vCPUs (AMD EPYC).", "Together these used 16 vCPU-minutes."]}}